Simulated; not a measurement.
{"material": "amorphous SiO₂/largely crystalline HfO₂ with an oxide layer of 50% Ca and 50% La, at 3.6×10¹⁴ cations/cm²", "family": "thinner and thicker dipole layers between amorphous silica and largely crystalline hafnia", "design": {"dopant": "Ca", "codopant": "La", "share": 50, "cations": 4}, "added_cations_1e14_per_cm2": {"Ca": 1.81, "La": 1.81}, "method": "Learned potentials made this structure. NEP89 quenched the two films, and PET-MAD relaxed them, and then, with every mass set to 25 u, melted the middle of the stack at 5000 K, held it at 3200 K for 4.5 ps, cooled it to 1400 K in 9 ps and then to 100 K, and relaxed it. r²SCAN at 500 eV (PAW, Γ point, dipole correction) then relaxed it for up to 12 steps, towards 0.12 eV/Å. Atoms tagged 0 stayed where the potentials put them, and those tagged 2 moved as one body. The undoped stacks' and crystalline oxides' values were calculated beforehand in the DFT code, with the same PAW files. A threshold shift is the vacuum step of a blank, which is the same stack with a layer of HfO₂, less this stack's. The blank's layer has as many cations as this one. What HSE06 adds to the blank is taken from a blank with eight. No cell was tested for whether bonds still join the silica to the hafnia.", "check_against_measurements": "At this dose the method failed its check. With La, Al and Y, mean shifts from the blank were 0.165 V off, where predicting no shift gives 0.166, though the three came out in the measured order. From the stack with no layer, which wasn't the check's zero, they were 0.05 V off. The measured values were interpolated or scaled from other doses, and the other elements and quantities are unchecked at this one. No measured shift was compared for Ca. Measured with La alone, in other stacks: −55 mV for each 10¹⁴/cm² (Suarez-Segovia et al., IEEE Electron Device Letters), and −0.35 V from a cap of unknown dose (Sato et al., VLSI Symposium 2008).", "limits": "There is no silicon channel, gate metal or fixed charge, and the layer was put at the interface by hand. The potentials have no explicit long-range electrostatics. PET-MAD's energies favour large dipoles more than r²SCAN's do, so it probably exaggerates differences between layers. The slab's free faces can set its gap. The melt's height is fixed by an assumed volume for each oxide, which the added thickness mostly repeats.", "note": "This is one small glass. Its step scatters from glass to glass by 0.6 to 1.2 V, depending on the layer, so only the mean of many is a prediction. A state's shares are as the DFT code divides it among the atoms, and another division would give other shares.", "zero_of_the_shifts": "The blank only adds HfO₂ to HfO₂, which should shift nothing, yet its vacuum step lies 0.21 ± 0.05 V from that of the stack with no layer, for an unknown cause. So the zero of these shifts is unsure by about that much, and those from the blank were mostly more negative than the measured ones.", "threshold_shift_of_all_cells_V": {"mean": -0.35, "standard_error": 0.078, "cells": 127, "mean_from_the_stack_with_no_layer": -0.136}, "r2SCAN": {"vacuum_step_hafnia_less_silica_eV": 0.955, "slab_gap_eV": 2.852, "highest_filled_state_shares": {"O": 0.94, "Si": 0.0, "Hf": 0.05, "La": 0.01, "Ca": 0.0}, "lowest_empty_state_shares": {"O": 0.63, "Si": 0.35, "Hf": 0.0, "La": 0.0, "Ca": 0.02}, "threshold_shift_V": -3.326, "largest_force_left_eV_per_angstrom": 0.069, "dopants": {"Ca": {"effective_coordination_number": 4.23, "oxygen_bond_angstrom": 2.333, "share_of_its_oxygens_on_Si": 0.78, "share_of_its_oxygens_on_Hf": 0.56}, "La": {"effective_coordination_number": 5.64, "oxygen_bond_angstrom": 2.418, "share_of_its_oxygens_on_Si": 0.38, "share_of_its_oxygens_on_Hf": 0.85}}, "Si_O_Si_bridges": 38, "oxygens_on_one_Si": 19, "O_O_bonds": 0}, "structure_from_the_learned_potentials": {"cell_angstrom": [10.5, 10.5, 28.0], "elements": "O O Si O Si Si Si O O O O Si O O O O O O O Si O Si O Si O Si Si O O Si O Si O O O O O Si O O Si O Si Si O O Si O O O O Si Si O O O Si O Si O O O O O O O O Si O Si Si O O O O O Hf O O Hf Hf Hf O O Hf O O O O O Hf O O Hf Hf Hf Hf O O O O O Hf O Hf O O O Hf O O O O O O O Hf Hf Hf Hf Hf O Hf Hf O O O O O O Hf O O Hf O O O Hf O O Hf O O O La O Ca O O O O Ca La", "tags": "101011100100100101101010100100100100001110111010000001001110011101100010112121111111211222211212121111211221211222221111112121111111211112211111111111111", "positions_angstrom": [[3.689, 1.053, 9.774], [4.858, 1.587, 7.532], [4.931, 6.827, 9.448], [4.294, 5.002, 6.611], [10.109, 2.302, 12.96], [3.706, 1.211, 11.464], [4.808, 7.074, 11.839], [9.667, 4.363, 6.015], [8.791, 8.791, 8.158], [1.734, 1.456, 16.335], [9.619, 6.216, 7.678], [8.195, 3.984, 6.636], [4.278, 5.961, 10.686], [8.882, 0.385, 5.064], [7.023, 5.058, 6.28], [10.133, 6.249, 12.23], [2.601, 3.229, 5.799], [2.623, 0.384, 12.347], [8.223, 5.353, 10.457], [2.325, 1.642, 5.9], [3.7, 7.966, 12.597], [7.65, 1.052, 5.91], [9.301, 8.57, 13.838], [9.894, 7.629, 8.415], [3.632, 7.687, 18.205], [5.708, 5.776, 6.867], [1.197, 8.036, 6.139], [8.157, 10.25, 11.982], [0.794, 8.129, 7.736], [0.125, 5.529, 6.585], [5.542, 7.916, 10.524], [8.999, 10.402, 8.164], [2.305, 1.253, 7.503], [5.488, 3.986, 12.801], [0.942, 1.291, 5.157], [7.701, 0.554, 7.462], [5.988, 5.991, 8.455], [3.509, 1.893, 8.41], [6.683, 9.157, 13.816], [7.974, 7.692, 11.744], [3.945, 3.543, 12.887], [0.524, 9.231, 5.286], [8.015, 8.847, 12.935], [8.654, 7.171, 18.293], [9.652, 3.776, 12.499], [8.339, 3.732, 8.233], [9.697, 5.142, 13.393], [3.242, 3.494, 8.419], [4.696, 9.592, 6.976], [5.389, 7.23, 6.206], [7.774, 2.646, 5.857], [4.857, 0.524, 6.274], [4.173, 8.086, 6.883], [7.06, 2.839, 10.358], [3.883, 7.493, 8.377], [3.593, 0.827, 5.291], [7.837, 4.003, 9.737], [5.69, 6.671, 13.137], [9.032, 6.654, 11.13], [1.544, 5.079, 7.245], [6.196, 0.616, 5.376], [10.198, 1.514, 11.552], [3.416, 2.815, 11.53], [9.94, 7.243, 9.946], [0.556, 6.672, 5.518], [0.074, 9.457, 11.069], [3.033, 4.827, 13.22], [10.387, 0.167, 5.644], [2.803, 8.039, 6.023], [2.924, 4.26, 7.014], [9.533, 0.121, 11.132], [10.269, 0.291, 7.254], [5.082, 2.753, 19.667], [7.301, 9.813, 18.564], [6.116, 4.506, 21.113], [2.703, 2.813, 20.246], [1.842, 6.252, 22.089], [5.988, 4.999, 16.286], [0.265, 5.031, 14.528], [4.856, 8.234, 14.567], [5.072, 6.466, 17.431], [6.365, 2.784, 16.726], [6.523, 0.84, 16.052], [8.621, 7.837, 19.912], [9.527, 1.003, 21.867], [8.589, 1.248, 20.131], [9.022, 1.606, 13.935], [6.115, 1.005, 21.12], [8.313, 2.753, 22.214], [3.171, 8.004, 22.051], [7.004, 6.258, 20.494], [0.925, 2.232, 13.908], [0.199, 1.038, 18.568], [1.842, 9.749, 22.093], [4.074, 8.008, 20.188], [7.005, 2.754, 20.495], [2.718, 2.977, 17.67], [8.311, 6.247, 22.21], [7.135, 6.541, 18.401], [9.835, 6.142, 18.214], [3.89, 2.359, 14.016], [1.276, 7.448, 14.761], [9.529, 4.504, 21.854], [2.167, 4.456, 16.317], [6.43, 4.932, 14.298], [3.167, 1.001, 22.04], [0.09, 2.745, 21.151], [9.37, 2.773, 16.767], [7.005, 9.755, 20.498], [8.629, 4.338, 20.083], [5.914, 8.137, 16.331], [8.31, 9.749, 22.22], [0.089, 6.251, 21.154], [0.089, 9.749, 21.162], [6.114, 8.005, 21.121], [0.802, 4.498, 22.927], [4.142, 4.476, 20.279], [4.144, 1.065, 20.253], [7.312, 9.658, 16.684], [9.659, 2.785, 18.742], [2.176, 5.607, 14.797], [3.212, 1.006, 18.418], [9.527, 8.004, 21.863], [2.605, 0.932, 14.512], [3.169, 4.505, 22.039], [5.113, 6.26, 19.666], [0.891, 3.763, 18.515], [2.426, 9.624, 20.14], [3.776, 9.839, 14.788], [4.454, 2.648, 16.764], [10.397, 8.668, 15.659], [4.98, 9.759, 19.816], [0.802, 1.004, 22.936], [10.213, 1.482, 15.629], [8.738, 8.043, 16.917], [3.937, 6.67, 15.519], [2.618, 6.254, 20.271], [1.841, 2.75, 22.087], [0.8, 7.998, 22.934], [0.901, 10.138, 14.593], [1.63, 10.314, 18.371], [8.223, 5.559, 13.859], [7.4, 2.826, 18.465], [3.7, 4.764, 18.282], [1.444, 8.721, 12.711], [6.966, 3.136, 14.839], [6.399, 0.721, 10.031], [8.873, 0.474, 9.649], [1.008, 8.734, 17.335], [5.222, 0.803, 11.828], [9.202, 10.344, 16.118], [6.57, 1.253, 13.719], [1.537, 6.115, 18.182]]}, "structure_after_r2SCAN": {"cell_angstrom": [10.5, 10.5, 28.0], "elements": "O O Si O Si Si Si O O O O Si O O O O O O O Si O Si O Si O Si Si O O Si O Si O O O O O Si O O Si O Si Si O O Si O O O O Si Si O O O Si O Si O O O O O O O O Si O Si Si O O O O O Hf O O Hf Hf Hf O O Hf O O O O O Hf O O Hf Hf Hf Hf O O O O O Hf O Hf O O O Hf O O O O O O O Hf Hf Hf Hf Hf O Hf Hf O O O O O O Hf O O Hf O O O Hf O O Hf O O O La O Ca O O O O Ca La", "tags": "101011100100100101101010100100100100001110111010000001001110011101100010112121111111211222211212121111211221211222221111112121111111211112211111111111111", "positions_angstrom": [[3.694, 1.095, 9.788], [4.858, 1.587, 7.532], [4.964, 6.863, 9.449], [4.294, 5.002, 6.611], [10.189, 2.396, 12.954], [3.789, 1.337, 11.468], [4.886, 7.191, 11.831], [9.667, 4.363, 6.015], [8.791, 8.791, 8.158], [1.904, 1.641, 16.31], [9.619, 6.216, 7.678], [8.195, 3.984, 6.636], [4.341, 6.042, 10.715], [8.882, 0.385, 5.064], [7.023, 5.058, 6.28], [10.237, 6.3, 12.204], [2.601, 3.229, 5.799], [2.687, 0.554, 12.353], [8.29, 5.398, 10.447], [2.325, 1.642, 5.9], [3.786, 8.112, 12.549], [7.65, 1.052, 5.91], [9.501, 8.733, 13.763], [9.894, 7.629, 8.415], [3.817, 7.898, 18.17], [5.708, 5.776, 6.867], [1.197, 8.036, 6.139], [8.256, 10.336, 11.922], [0.794, 8.129, 7.736], [0.125, 5.529, 6.585], [5.608, 7.992, 10.459], [8.999, 10.402, 8.164], [2.305, 1.253, 7.503], [5.644, 4.164, 12.759], [0.942, 1.291, 5.157], [7.701, 0.554, 7.462], [5.988, 5.991, 8.455], [3.509, 1.893, 8.41], [6.853, 9.274, 13.814], [8.069, 7.772, 11.749], [4.11, 3.701, 12.83], [0.524, 9.231, 5.286], [8.167, 8.957, 12.918], [8.819, 7.327, 18.245], [9.673, 3.868, 12.545], [8.339, 3.732, 8.233], [9.813, 5.244, 13.417], [3.242, 3.494, 8.419], [4.696, 9.592, 6.976], [5.389, 7.23, 6.206], [7.774, 2.646, 5.857], [4.857, 0.524, 6.274], [4.173, 8.086, 6.883], [7.148, 2.843, 10.386], [3.883, 7.493, 8.377], [3.593, 0.827, 5.291], [7.903, 4.023, 9.768], [5.799, 6.832, 13.113], [9.101, 6.703, 11.147], [1.544, 5.079, 7.245], [6.196, 0.616, 5.376], [10.254, 1.641, 11.514], [3.593, 2.956, 11.471], [9.988, 7.284, 9.942], [0.556, 6.672, 5.518], [0.185, 9.573, 10.995], [3.18, 4.97, 13.176], [10.387, 0.167, 5.644], [2.803, 8.039, 6.023], [2.924, 4.26, 7.014], [9.637, 0.227, 11.09], [10.269, 0.291, 7.254], [5.27, 2.966, 19.62], [7.506, 9.996, 18.534], [6.3, 4.717, 21.082], [2.897, 3.024, 20.211], [2.025, 6.463, 22.059], [6.152, 5.169, 16.271], [0.433, 5.117, 14.495], [5.007, 8.384, 14.563], [5.23, 6.63, 17.439], [6.523, 2.976, 16.713], [6.69, 1.022, 16.057], [8.812, 8.004, 19.851], [9.71, 1.214, 21.837], [8.775, 1.461, 20.095], [9.134, 1.667, 13.933], [6.298, 1.216, 21.089], [8.496, 2.964, 22.183], [3.355, 8.215, 22.02], [7.188, 6.469, 20.464], [1.034, 2.341, 13.858], [0.396, 1.218, 18.546], [2.025, 9.96, 22.062], [4.258, 8.224, 20.167], [7.188, 2.965, 20.464], [2.899, 3.164, 17.667], [8.494, 6.458, 22.179], [7.303, 6.706, 18.363], [9.989, 6.295, 18.124], [4.045, 2.503, 13.944], [1.39, 7.575, 14.739], [9.712, 4.715, 21.824], [2.351, 4.644, 16.297], [6.572, 5.086, 14.299], [3.351, 1.212, 22.01], [0.274, 2.956, 21.12], [9.56, 2.925, 16.739], [7.188, 9.966, 20.467], [8.823, 4.542, 20.05], [6.055, 8.313, 16.307], [8.494, 9.96, 22.19], [0.273, 6.462, 21.123], [0.272, 9.96, 21.132], [6.298, 8.216, 21.091], [0.985, 4.71, 22.897], [4.329, 4.689, 20.264], [4.335, 1.28, 20.23], [7.463, 9.828, 16.666], [9.836, 2.981, 18.717], [2.334, 5.751, 14.766], [3.391, 1.196, 18.395], [9.71, 8.215, 21.832], [2.76, 1.096, 14.517], [3.353, 4.716, 22.009], [5.296, 6.471, 19.641], [1.077, 3.953, 18.492], [2.608, 9.815, 20.106], [3.968, 10.022, 14.736], [4.616, 2.836, 16.708], [10.55, 8.804, 15.677], [5.17, 9.973, 19.78], [0.985, 1.215, 22.906], [10.371, 1.615, 15.622], [8.866, 8.185, 16.856], [4.08, 6.824, 15.48], [2.82, 6.458, 20.251], [2.024, 2.961, 22.057], [0.984, 8.209, 22.904], [1.079, 10.274, 14.631], [1.821, 10.495, 18.337], [8.369, 5.745, 13.904], [7.589, 3.039, 18.434], [3.886, 4.969, 18.249], [1.536, 8.894, 12.724], [7.112, 3.298, 14.806], [6.528, 0.69, 10.148], [8.935, 0.539, 9.615], [1.15, 8.892, 17.335], [5.288, 0.877, 11.838], [9.356, 10.481, 16.103], [6.654, 1.393, 13.756], [1.705, 6.293, 18.189]]}, "run_times": ["melt and quench of 2 cells with the learned potential PET-MAD, 64 runs (153 atoms): 2,078 to 5,791 s each on 4 vCPUs (AMD EPYC, Intel Xeon).", "r²SCAN relaxation, 127 runs (153 atoms): 92 to 796 s each on 16 vCPUs (AMD EPYC, Intel Xeon).", "HSE06 single point, 4 runs (153 atoms): 467 to 1,190 s each on 16 vCPUs (AMD EPYC, Intel Xeon)."]}